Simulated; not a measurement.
{"formula": "Ru2VGe", "space_group": "Fm-3m", "property": "relaxed structure and ground state", "method": {"name": "PBEsol", "program": "VASP 6.6.1", "in_general": "The crystal is relaxed with density functional theory in VASP, a plane-wave PAW code, using PBEsol, a GGA functional, with spin. DFT starts from a learned potential's guess (PET-MAD or PET-OMat) where that lies near the starting structure, and from the starting structure too where the guess goes far. A few collinear magnetic orders are tried wherever a moment survives, and the relaxation keeps the starting symmetry unless such an order lowers it. All this is at 0 K, for perfectly ordered crystals, without zero-point energy, spin–orbit coupling, a Hubbard U or long-range dispersion forces. VASP gives the energies, forces and stresses, and our own optimiser moves the atoms and the cell, with the stress corrected for the finite cutoff."}, "structure": {"cell": {"a": 5.954}, "sites": [["Ru", "8c", 0.25, 0.25, 0.25], ["V", "4a", 0, 0, 0], ["Ge", "4b", 0.5, 0.5, 0.5]], "relaxed_in": "PBEsol", "starting_structure": "a calculated one from the Materials Project", "before_relaxation": {"space_group": "Fm-3m", "cell": {"a": 5.99}, "sites": [["Ru", "8c", 0.25, 0.25, 0.25], ["V", "4a", 0, 0, 0], ["Ge", "4b", 0.5, 0.5, 0.5]]}}, "values": {"volume_Å3_per_atom": 13.19, "density_g_per_cm3": 10.25, "formation_energy_eV_per_atom": -0.366, "band_gap_eV": 0.0, "magnetic_order": "antiferromagnetic", "net_spin_moment_μB_per_formula_unit": 0.0, "largest_atomic_spin_moment_μB": 0.85}, "notes_on_the_results": {"notes": ["Relaxed Ru₂VGe: space group Fm-3m, 4 atoms in the primitive cell, 13.19 Å³ per atom, 10.25 g/cm³", "Neighbours: Ru has 4 V at 2.58 Å, 4 Ge at 2.58 Å and 6 Ru at 2.98 Å. V has 8 Ru at 2.58 Å and 6 Ge at 2.98 Å. Ge has 8 Ru at 2.58 Å and 6 V at 2.98 Å.", "Formation energy: −0.366 eV per atom, from hcp Ru (space group P6_3/mmc), bcc V (space group Im-3m) and Ge (space group Fd-3m).", "Magnetism: undecided, since the lowest states are too close to rank with confidence. One has a net moment of 1.0 μB per formula unit, and the results here are for another, which is antiferromagnetic, with no net moment. Spins are opposed in 2/3 of the V–V pairs at 4.21 Å and in none at 5.95 Å. The spins form alternating (100) layers, 3.0 Å apart. The moments within atomic spheres, whose radii are about 0.4 of each atom's shortest bond and so grow with it, are V ±0.85 μB.", "This is the lowest state found from six collinear starts. On the structure relaxed from parallel spins, rougher runs with fewer k-points give the states these energies in meV per V, by the share of V–V pairs that are opposed: this order (2/3 at 4.21 Å and none at 5.96 Å), −6.9; parallel, 0; 2/3 at 4.21 Å and 1/3 at 5.96 Å, +10.5; half at 4.21 Å and 2/3 at 5.96 Å, +11.7. With each relaxed and with the full k-points, this state lies 5.4 meV per V below parallel spins. The list leaves out further states, from +14.3 up.", "Band gap (PBEsol): none, so it is a metal. The density of states at the Fermi level, averaged over about 0.1 eV, is 0.60 per eV per atom."]}, "run_times": {"this_calculation": ["The learned potential PET-OMat, first guess at the structure, which DFT may not use (4 atoms): 8 s on 4 vCPUs (Intel Xeon).", "VASP, PBEsol single point, 8 runs: from 11 s (4 atoms, 432 k-points, light settings) to 4.3 min (8 atoms, 1,372 k-points, spin-polarised) on 16 vCPUs, summing to 8.6 min.", "VASP, PBEsol single point, 2 runs (16 atoms, spin-polarised, light settings): 2.0 min (128 k-points) and 2.1 min (108 k-points) on 32 vCPUs (Intel Xeon).", "The learned potential PET-OMat, finite-difference Hessian to precondition DFT's relaxation, 3 runs: from 8 s to 9 s (both of those: 4 atoms) on 4 vCPUs (AMD EPYC), summing to 25 s.", "VASP, PBEsol relaxation, 4 runs (spin-polarised): from 44 s (4 atoms, 7×7×7 k-mesh, 2 steps) to 11 min (8 atoms, 1,372 k-points, 4 steps) on 16 vCPUs, summing to 16 min.", "VASP, PBEsol single point with band energies (8 atoms, 1,372 k-points, bands at 123 k-points, spin-polarised): 6.6 min on 16 vCPUs (Intel Xeon).", "Together these used 11 vCPU-hours."]}}